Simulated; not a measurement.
{"material": "amorphous In₄₃Sn₃₉Zn₁₈ oxide", "family": "amorphous oxide semiconductors", "design": {"base": "In", "second": "Sn", "second_percent": 39, "third": "Zn", "third_percent": 18, "fourth": null, "fourth_percent": 0}, "nominal_atomic_percent": {"In": 16.51, "O": 61.61, "Sn": 14.97, "Zn": 6.91}, "method": "One cell of this glass, which learned potentials quenched from the melt and DFT then relaxed. One cell's values scatter about the glass's. Springs kept the hot anions from pairing. So fast a quench leaves more disorder than a real glass has, and the composition may really crystallise or unmix. VASP then calculated the cells in r²SCAN+rVV10 at one k-point, without spin. A cell counts as relaxed if no force is over 0.15 eV/Å. A learned potential proposes how the ions follow a strain or a field, and directions in which it slides are pinned. That can leave one cell's modulus a fifth too high. The moduli are Voigt's averages, an upper bound. Neighbours are counted within 1.32 times the cation's usual distance to its three nearest anions, and their means are over the cations. The mean bond length averages each kind of bond's median. The formation energy is from the elements' crystals and molecules, whose runs had their own cutoff and k-meshes, with no correction. The electrons' responses are plain r²SCAN's. ε∞ is from our DFT code, by perturbation theory on a 3×3×3 mesh, with the cells as VASP had relaxed them. The ions' part of κ is VASP's, with Born charges from a finite field at one k-point. The spectrum is VASP's, of independent electrons on a 3×3×3 mesh, with the empty bands raised by HSE06's shift. Tauc's line is fitted where α is 30,000 to 200,000 per cm, and no gap is given where it ends well below the cells' lowest transitions. The index is at 633 nm, from our DFT code's ε∞, with that spectrum's dispersion.", "check_against_measurements": {"summary": "Against measurements on dense films and bulk glasses of oxides and oxynitrides, this method's mean error, and its root-mean-square error in a change, were: density 1% low and 5% (45 cases); Young's modulus 18% low and 21% (29 cases); index 1% high and 3% (34 cases); dielectric constant κ 3% low and 37% (76 cases); Tauc gap 13% low and 23% (31 cases, and 1 with no value). Over amorphous materials of all sorts, they were 1% high and 2% for 50 bond lengths, and 1% high and 13% for 53 coordination numbers. No formation energy or thermal conductivity was compared. Those cases had ε∞ from VASP's finite field at one k-point, so the index and κ with our DFT code's ε∞ haven't been compared with measurements.", "properties": {"density": {"bar": "met", "least_change_taken_as_resolved": "12%"}, "Young's modulus": {"bar": "missed, with an error in a change of 21% (23% among films), against a bar of 11% and 64% for predicting no change", "least_change_taken_as_resolved": "26%"}, "refractive index": {"bar": "missed, with an error in a change of 4.1% among films, against a bar of 3.5% and 19% for predicting no change", "least_change_taken_as_resolved": "7%"}, "dielectric constant κ": {"bar": "missed, with an error in a change of 37% (45% among films), against a bar of 15% and 90% for predicting no change", "least_change_taken_as_resolved": "57%"}, "mean bond length": {"bar": "missed, with an error in a change of 2.7% among films, against a bar of 2% and 22% for predicting no change", "least_change_taken_as_resolved": "4%"}, "mean coordination number": {"bar": "missed, with an error in a change of 13% (15% among films), against a bar of 10% and 69% for predicting no change", "least_change_taken_as_resolved": "17%"}}}, "atoms_in_the_cell": {"In": 16, "O": 61, "Sn": 15, "Zn": 7}, "density_g_per_cm3": 6.7, "youngs_modulus_gpa": 121.714, "mean_coordination": 5.5, "mean_bond_length_angstrom": 2.098, "formation_energy_ev_per_atom": -1.755, "static_dielectric_constant": 15.905, "refractive_index": 2.181, "bulk_modulus_gpa": 120.061, "shear_modulus_gpa": 45.721, "electronic_dielectric_constant": 4.467, "hse06_gap_between_levels_at_gamma_ev": 2.216, "failures": [], "structure_from_the_learned_potential": {"cubic_cell_side_angstrom": 10.8, "positions_angstrom": {"In": [[4.18, 4.348, 0.882], [6.304, 7.749, 7.809], [2.158, 4.983, 6.948], [6.484, 0.295, 8.373], [3.676, 9.701, 8.949], [10.365, 4.948, 4.602], [0.926, 7.881, 7.452], [0.656, 0.585, 0.0], [6.479, 8.455, 0.21], [0.799, 4.627, 1.225], [3.789, 9.838, 5.632], [9.028, 10.208, 6.41], [0.641, 8.046, 0.841], [6.231, 1.404, 0.721], [7.906, 2.863, 6.329], [3.491, 9.354, 1.584]], "O": [[5.112, 9.58, 7.343], [8.721, 0.179, 3.991], [10.512, 9.675, 7.874], [2.678, 3.386, 8.241], [4.977, 8.119, 9.521], [5.455, 0.178, 4.845], [4.212, 5.356, 2.884], [2.511, 5.449, 0.215], [7.395, 9.278, 9.228], [2.13, 3.403, 2.236], [5.421, 3.282, 9.987], [7.184, 10.264, 1.378], [5.513, 5.693, 7.867], [8.165, 7.6, 0.926], [7.77, 6.433, 8.962], [9.051, 5.862, 6.127], [9.804, 4.055, 2.395], [4.748, 0.182, 2.115], [10.359, 7.183, 8.816], [2.57, 8.528, 10.474], [7.883, 0.945, 7.011], [7.578, 1.443, 9.937], [6.167, 3.341, 5.237], [10.466, 9.123, 2.428], [2.102, 0.166, 1.457], [10.699, 1.541, 9.0], [9.183, 3.136, 4.765], [10.611, 3.946, 10.279], [6.814, 5.418, 2.557], [7.761, 8.523, 6.586], [3.082, 2.462, 0.14], [2.57, 6.636, 8.207], [1.849, 9.482, 4.488], [4.958, 0.392, 9.947], [5.23, 5.85, 10.662], [10.441, 6.284, 0.906], [9.248, 6.435, 3.537], [8.216, 3.806, 8.27], [1.266, 3.765, 5.207], [3.686, 4.958, 5.584], [5.063, 7.994, 1.671], [10.361, 9.57, 10.673], [2.204, 7.891, 2.183], [4.0, 7.946, 4.451], [2.353, 9.36, 7.305], [9.8, 1.592, 0.967], [0.394, 1.27, 3.376], [7.933, 4.329, 0.155], [2.322, 0.551, 9.16], [10.791, 0.615, 5.881], [0.181, 4.525, 7.579], [5.077, 2.808, 1.924], [9.927, 8.732, 5.182], [3.426, 2.275, 4.083], [2.69, 0.929, 6.248], [7.338, 1.911, 2.637], [1.347, 5.686, 3.383], [6.992, 8.545, 3.664], [6.405, 6.485, 5.128], [1.213, 6.707, 5.779], [5.141, 1.798, 7.55]], "Sn": [[2.813, 4.298, 3.927], [3.297, 1.694, 2.079], [10.794, 10.183, 4.033], [8.264, 7.435, 4.964], [3.935, 2.131, 9.133], [9.403, 5.59, 8.095], [6.742, 10.581, 3.38], [3.525, 6.74, 9.917], [9.065, 2.705, 10.161], [6.558, 4.85, 9.435], [2.043, 7.478, 4.108], [1.15, 0.309, 7.507], [8.615, 5.76, 1.675], [5.516, 6.931, 3.354], [9.361, 2.095, 2.981]], "Zn": [[4.709, 1.9, 5.632], [6.369, 3.611, 3.257], [8.934, 9.434, 1.392], [1.469, 1.853, 4.973], [9.27, 8.781, 9.233], [0.921, 3.261, 8.899], [5.534, 5.027, 6.066]]}}, "structure_relaxed_by_dft": {"cubic_cell_side_angstrom": 10.778, "positions_angstrom": {"In": [[4.152, 4.334, 0.891], [6.287, 7.724, 7.783], [2.159, 4.975, 6.931], [6.476, 0.29, 8.352], [3.663, 9.67, 8.923], [10.352, 4.948, 4.622], [0.894, 7.872, 7.405], [0.663, 0.597, 0.007], [6.464, 8.448, 0.207], [0.791, 4.623, 1.231], [3.78, 9.809, 5.619], [9.003, 10.197, 6.369], [0.641, 8.025, 0.801], [6.219, 1.414, 0.716], [7.897, 2.872, 6.324], [3.481, 9.326, 1.588]], "O": [[5.102, 9.554, 7.317], [8.705, 0.171, 3.988], [10.477, 9.663, 7.848], [2.689, 3.395, 8.234], [4.968, 8.092, 9.496], [5.438, 0.175, 4.832], [4.197, 5.354, 2.877], [2.491, 5.429, 0.191], [7.372, 9.261, 9.201], [2.147, 3.405, 2.216], [5.409, 3.257, 9.98], [7.174, 10.248, 1.368], [5.481, 5.665, 7.87], [8.147, 7.589, 0.926], [7.744, 6.423, 8.951], [9.032, 5.861, 6.141], [9.781, 4.047, 2.387], [4.742, 0.172, 2.119], [10.345, 7.178, 8.817], [2.564, 8.503, 10.445], [7.871, 0.954, 6.992], [7.564, 1.43, 9.911], [6.157, 3.324, 5.232], [10.458, 9.091, 2.412], [2.091, 0.152, 1.472], [10.669, 1.553, 8.979], [9.177, 3.132, 4.765], [10.579, 3.961, 10.246], [6.792, 5.411, 2.552], [7.75, 8.513, 6.577], [3.06, 2.432, 0.141], [2.556, 6.637, 8.172], [1.865, 9.467, 4.451], [4.95, 0.373, 9.933], [5.214, 5.83, 10.653], [10.413, 6.274, 0.903], [9.226, 6.414, 3.541], [8.194, 3.795, 8.268], [1.27, 3.755, 5.202], [3.686, 4.966, 5.568], [5.06, 7.984, 1.675], [10.345, 9.571, 10.641], [2.198, 7.852, 2.157], [3.988, 7.916, 4.44], [2.337, 9.34, 7.277], [9.786, 1.595, 0.967], [0.403, 1.274, 3.351], [7.911, 4.309, 0.169], [2.315, 0.546, 9.145], [10.777, 0.615, 5.854], [0.181, 4.518, 7.554], [5.059, 2.799, 1.929], [9.93, 8.707, 5.172], [3.416, 2.269, 4.08], [2.692, 0.933, 6.246], [7.324, 1.91, 2.635], [1.332, 5.66, 3.362], [6.975, 8.529, 3.667], [6.394, 6.47, 5.136], [1.197, 6.682, 5.747], [5.135, 1.792, 7.541]], "Sn": [[2.808, 4.289, 3.921], [3.288, 1.677, 2.084], [0.005, 10.163, 4.008], [8.25, 7.42, 4.961], [3.925, 2.113, 9.119], [9.389, 5.578, 8.108], [6.724, 10.56, 3.367], [3.518, 6.714, 9.879], [9.05, 2.692, 10.134], [6.543, 4.833, 9.432], [2.032, 7.455, 4.078], [1.143, 0.311, 7.49], [8.597, 5.751, 1.677], [5.508, 6.916, 3.353], [9.344, 2.1, 2.978]], "Zn": [[4.692, 1.891, 5.627], [6.351, 3.608, 3.26], [8.927, 9.432, 1.375], [1.47, 1.847, 4.965], [9.245, 8.782, 9.21], [0.932, 3.268, 8.89], [5.527, 5.003, 6.069]]}}, "run_times": ["r²SCAN response to a field in our DFT code, 4 runs (99 to 104 atoms): 28 to 34 s each on one H100."]}